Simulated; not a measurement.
{"reaction": "[BCl3]2 → 2 BCl3", "what": "Splitting the dimer of boron trichloride, in the gas", "about": "Each species is calculated as one uncharged molecule in vacuum, in its lowest form found, whatever its form in a real solid, liquid or vapour. Molecules are chosen to fill series, and some have never been made.", "series": ["Splitting the dimer of MCl3, in the gas", "Splitting the dimer of BCl2Z, in the gas", "Splitting the dimer of BZ3, in the gas"], "method": {"program": "The DFT code, in Gaussian basis sets, with all electrons and scalar relativity (X2C).", "structures": "Shapes, conformers and spins were searched with the learned potential OrbMol-v2. The lowest few of each spin were then relaxed in PBE0-D3(BJ), which also gave the harmonic vibrations. That used x2c-TZVPPall on C and H, and the energies' basis on other atoms.", "energies": "Single points on those structures, each with a search for lower electronic states, in x2c-TZVPPall (quadruple zeta from K on) with added diffuse functions, and with no counterpoise correction. Open shells are unrestricted, and so is a singlet where that lowers it. Each species has the spin that is lowest in ωB97M-V, which is the main method. ωB97M(2) is a double hybrid.", "CCSD(T)": "On restricted Hartree–Fock orbitals, in x2c-TZVPPall, plus MP2's change on going to x2c-QZVPPall with added diffuse functions. Hf to Hg instead have cc-pwCVTZ-PP and cc-pwCVQZ-PP, with core potentials. The valence is correlated, with any shells just under it, and the rest is frozen. It isn't extrapolated to a complete basis.", "thermal_terms": "An ideal gas at 1 bar, of rigid rotors with PBE0-D3(BJ)'s unscaled harmonic vibrations. The entropy of modes under about 100 cm⁻¹ is damped by Grimme's formula. Only one conformer counts, so entropies and free energies of floppy molecules are rough. All the methods share these terms, and the spin–orbit shift.", "charges_and_bond_orders": "Intrinsic charges and spin populations come from the DFT code's own form of intrinsic atomic orbitals, and bond orders are Wiberg–Mayer indices in similar orbitals.", "spin_orbit_coupling": "Only degenerate radicals' first-order lowering is counted, from their PBE0 orbitals, or for a free atom from the DFT code's built-in PBE atom."}, "check_against_measurements": "This reaction counts as unchecked, as the check had too few cases like it. On 20 measured enthalpies of splitting dimers (halides of Li, Na, K, Al, Ga, In, Sn and Fe, and Al2Me6), ωB97M-V is off by a mean of 5 kJ/mol (3.1%), and passes the marks that were set beforehand.", "check_of_the_search": "Of 139 random reactions that were searched again, with 2.5 times the effort and other random starts, 0 of 263 species and 2 of 32 saddles came out over 4 kJ/mol lower. The largest fall in a barrier was 41 kJ/mol (13%). The reaction enthalpies moved by a mean of 0.1 kJ/mol (0.04%). That leaves out 1 whose repeat hadn't ended.", "products_less_reactants": {"enthalpy_at_298_K_kJ_per_mol": {"ωB97M-V": 8.8, "PBE0-D3(BJ)": 8.1, "r²SCAN-D4": 7.3, "ωB97M(2)": 7.3, "CCSD(T)": 7.2}, "agreement": "The 5 values agree on its sign. They span 2 kJ/mol, or 18% of ωB97M-V's.", "its_parts_kJ_per_mol": {"ωB97M-V electronic energy": 13.7, "spin–orbit shift": 0.0, "PBE0-D3(BJ) zero-point energy": -1.1, "heating to 298 K": -3.8}, "PBE0-D3(BJ)_entropy_at_298_K_J_per_mol_K": 125, "ωB97M-V_Gibbs_energy_at_1_bar_kJ_per_mol": {"298 K": -28, "500 K": -59, "700 K": -90}, "D3(BJ)_dispersion's_part_of_PBE0's_value_kJ_per_mol": 12.4}, "ceilings_on_the_rate": {"method": "A rough ceiling, as no path was searched: the equilibrium constant, times the rate at which the two products would rejoin if every collision of hard spheres 5 Å across did so, and at most kT/h. A barrier to rejoining, a change of spin or the need to line up makes the real rate lower, perhaps by powers of ten. It's the forward rate alone, in the high-pressure limit, so a small molecule at a reactor's pressure can be far slower, and a surface far faster. The rates aren't checked against measurements, and an error of 10 kJ/mol changes one 8-fold at 300 °C. The methods share their entropies, whose error can be tenfold too, and isn't in the spread.", "200 °C": "In every method it's at the cap that kT/h sets, 10^13.0 per s, so the energies don't limit it.", "300 °C": "In every method it's at the cap that kT/h sets, 10^13.1 per s, so the energies don't limit it.", "400 °C": "In every method it's at the cap that kT/h sets, 10^13.1 per s, so the energies don't limit it."}, "species": [{"species": "[BCl3]2", "name": "boron trichloride dimer", "formula": "B2Cl6", "spin": "singlet", "starts_relaxed": {"by the learned potential": 40, "by DFT, until clearly higher": 7}, "in_PBE0-D3(BJ)": {"bonds_to_the_centre": [{"ligand": "Cl", "count": 6, "distances_Å": {"B–Cl": 1.735}, "bond_order": 1.22, "relaxed_force_constant_N_per_m": 366, "ligand's_intrinsic_charge_e": -0.04}], "angles_degrees": {"Cl–B–Cl": [120]}, "distance_between_the_centres_Å": 3.876, "bond_order_between_the_centres": 0.0, "centre's_charge_e": {"intrinsic": 0.13, "Bader": 2.07}, "dipole_moment_D": 0.05, "highest_filled_level_eV": -9.11, "orbital_gap_eV": 7.23, "zero_point_energy_kJ_per_mol": 41.6, "entropy_at_298_K_J_per_mol_K": 455, "strongest_harmonic_infrared_bands_[cm⁻¹,km/mol]": [[449, 22], [959, 4], [967, 100], [976, 517], [984, 576]], "atoms_Å": "B 0.000 0.000 0.000; Cl 0.603 1.257 1.032; Cl -1.595 -0.645 0.262; Cl 0.976 -0.610 -1.299; B -0.259 -2.394 3.037; Cl -1.468 -3.628 2.869; Cl 1.237 -2.520 2.156; Cl -0.531 -1.040 4.087"}}, {"species": "BCl3", "name": "boron trichloride", "formula": "BCl3", "spin": "singlet", "starts_relaxed": {"by the learned potential": 16, "by DFT, until clearly higher": 3}, "in_PBE0-D3(BJ)": {"bonds_to_the_centre": [{"ligand": "Cl", "count": 3, "distances_Å": {"B–Cl": 1.737}, "bond_order": 1.21, "relaxed_force_constant_N_per_m": 364, "ligand's_intrinsic_charge_e": -0.05}], "angles_degrees": {"Cl–B–Cl": [120]}, "centre's_charge_e": {"intrinsic": 0.14, "Bader": 2.07}, "dipole_moment_D": 0.0, "highest_filled_level_eV": -9.11, "orbital_gap_eV": 7.33, "zero_point_energy_kJ_per_mol": 20.2, "entropy_at_298_K_J_per_mol_K": 290, "strongest_harmonic_infrared_bands_[cm⁻¹,km/mol]": [[252, 1], [456, 4], [973, 698]], "atoms_Å": "B 0.000 0.000 0.000; Cl 0.455 -1.062 -1.298; Cl -0.005 1.720 -0.246; Cl -0.449 -0.658 1.544"}}], "notes_on_the_results": {"remarks": ["The lowest dimer found is a loose pair, with no bonded bridge."]}, "run_times": ["search over shapes, conformers and spins, with the learned potential OrbMol-v2, 2 runs (4 to 8 atoms): 15 to 67 s each on 4 vCPUs (AMD EPYC).", "PBE0-D3(BJ) relaxations and vibrations, in the DFT code, 2 runs (4 to 8 atoms): 41 to 1,008 s each on 4 vCPUs (AMD EPYC).", "single points in four functionals, with PBE0's charges and bond orders, in the DFT code, 2 runs (4 to 8 atoms): 14 to 86 s each on 4 vCPUs (AMD EPYC).", "CCSD(T) in a triple-zeta basis, and MP2 in a quadruple-zeta one, in the DFT code (8 atoms): 81 s on 16 vCPUs (AMD EPYC).", "CCSD(T) in a triple-zeta basis, and MP2 in a quadruple-zeta one, in the DFT code (4 atoms): 7 s on 8 vCPUs (AMD EPYC)."]}